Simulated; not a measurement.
{"formula": "Al3O3N", "space_group": "R-3m", "property": "point defect", "of": {"defect": "Al on N's site"}, "method": {"name": "HSE06 supercell at one k-point, with the atoms held where r²SCAN left them after a search in PBEsol, and corrected for its size", "program": "VASP 6.6.1, with our DFT code for the band gap and the permittivities, and pydefect 0.10.1 for the correction"}, "notes": ["Charges from +4 to −2 were calculated, in a supercell of 84 atoms whose images lie 9.8 Å apart. There, at one mean-value k-point, away from Γ, VASP relaxed 23 defect structures with PBEsol, and then, with r²SCAN, the best at each charge that the defect held. A relaxation stops, often at its first step in the second functional, once it is predicted to gain under 4 meV more in the first or 8 meV in the second, and that gain is counted. One that runs out of steps may have up to 50 meV left. The size correction (after Kumagai and Oba) uses a static permittivity of 9.6 to 10.2 by axis.", "The remaining notes are on the crystal's structure and ground state.", "The gap in r²SCAN is typically 20 to 30% too narrow, by our tests."], "caution": "Some of these results are doubtful; see the notes after them.", "structure": {"cell": {"a": 5.617, "c": 13.954}, "sites": [["Al", "3a", 0, 0, 0], ["Al", "6c", 0, 0, 0.3675], ["Al", "9d", 0.5, 0, 0.5], ["O", "18h", 0.1579, 0.8421, 0.0826], ["N", "6c", 0, 0, 0.2376]], "relaxed_in": "r²SCAN", "starting_structure": "a calculated one from the Materials Project"}, "values": {"host_band_gap_eV": 5.85, "stable_charges": null, "transition_levels": [{"charges": "+4/+2", "above_valence_band_eV": 3.3, "below_conduction_band_eV": 2.55}, {"charges": "+2/+1", "above_valence_band_eV": 4.09, "below_conduction_band_eV": 1.76}, {"charges": "+1/0", "above_valence_band_eV": 4.37, "below_conduction_band_eV": 1.48}, {"charges": "0/-1", "above_valence_band_eV": null, "below_conduction_band_eV": null}, {"charges": "-1/-2", "above_valence_band_eV": null, "below_conduction_band_eV": null}]}, "ground_state": {"method": "r²SCAN", "program": "our DFT code", "energy_above_hull_meV_per_atom": 57, "magnetic_order": "none"}, "notes_on_the_results": {"notes": ["VASP then ran HSE06 on seven of the defect's structures and on the perfect cell, with the atoms held. Those are the states that were stable in r²SCAN or might become so, and the hybrid hasn't tested any other charge. The valence-band top is the perfect cell's highest level, moved by r²SCAN's step from its k-point to the true top, and the gap of 5.9 eV is HSE06's by our DFT code.", "The study in r²SCAN has these doubts. A separate search, for the crystal's doping limits, found this defect lower, with a formation energy at the valence-band top of −5.82 eV at a charge of +6, −5.43 eV at +5, 25.84 eV at −3 and 31.80 eV at −4. So which charges are stable isn't settled, nor is any level or energy that this undercuts. The hybrid ran only on its structures, so a level beside a charge of +6, +5, −1, −2, −3 and −4 isn't settled here either.", "As the Fermi level rises through the gap, the defect's charge seems to go from +4 to +2, then +1, then 0, then −1, then −2. (+4/+2) lies 3.30 eV above the valence-band top and 2.55 eV below the conduction-band bottom. It takes more than one electron at once (negative U), and there the charge +3 lies 0.68 eV higher. (+2/+1) lies 4.09 eV above the valence-band top and 1.76 eV below the conduction-band bottom. (+1/0) lies 4.37 eV above the valence-band top and 1.48 eV below the conduction-band bottom. (0/−1) isn't settled, and came out 4.70 eV above the valence-band top and 1.16 eV below the conduction-band bottom. (−1/−2) isn't settled, and came out 5.19 eV above the valence-band top and 0.66 eV below the conduction-band bottom.", "Counting from the valence-band top, the study from r²SCAN's energies, in the same gap, has (+4/+2) at 3.38 eV; (+2/+1) at 4.16 eV; (+1/0) at 4.59 eV; (0/−1) at 4.75 eV; (−1/−2) at 5.38 eV. Not all of that study's levels are settled.", "At a charge of −2, it has 4 Al at 2.13 to 2.32 Å, where N had 4 Al at 1.81 to 1.90 Å, and lies 0.4 Å off the site. At a charge of −1, with one unpaired electron and 65% of the atoms' spin on three Al and one O, it has 4 Al at 2.15 to 2.32 Å, where N had 4 Al at 1.81 to 1.90 Å, and lies 0.3 Å off the site. At a charge of 0, it has 4 Al at 2.17 to 2.37 Å and 1 O at 2.58 Å, where N had 4 Al at 1.81 to 1.90 Å, and lies 0.4 Å off the site, and one Al atom has moved 0.7 Å away from the defect's site. At a charge of +1, with one unpaired electron and 60% of the atoms' spin on two Al and one O, it has 2 O at 2.03 to 2.41 Å and 3 Al at 2.20 to 2.32 Å, where N had 4 Al at 1.81 to 1.90 Å (of which 1 Al is now 2.62 Å away), and lies 0.7 Å off the site. At a charge of +2, it has 2 O at 1.97 Å and 3 Al at 2.19 to 2.34 Å, where N had 4 Al at 1.81 to 1.90 Å (of which 1 Al is now 2.82 Å away), and lies 0.9 Å off the site.", "No charge more positive than +4 was calculated, though it may reach one, so a level may be missing. Only the nearest neighbours are listed, so longer bonds may be left out.", "HSE06 often makes so wide a gap too narrow, by a few tenths of an eV or, in the widest, by over 2 eV, so levels may lie further from one edge or both than is given, and one just inside the true gap may be missed.", "Another form of this crystal is 4 meV per atom lower, so this one may be unstable to a distortion that this supercell can't hold."], "on_the_method": {"known_error": "This sort of defect wasn't checked systematically, but donors' levels deeper than 0.1 eV were 0.3 eV from measured ones on average, and anion vacancies' 0.5 eV."}}, "run_times": {"this_property": ["Our DFT code, r²SCAN single point (14 atoms, 4×4×4 k-mesh): 5 s on 4 vCPUs (AMD EPYC).", "Our DFT code, HSE06 single point (14 atoms, 50 k-points): 9 s on 16 vCPUs (AMD EPYC).", "Our DFT code, r²SCAN single point with band energies (14 atoms, 5×5×5 k-mesh, bands at 4 k-points): 9 s on 4 vCPUs (AMD EPYC).", "Our DFT code, r²SCAN DFPT Γ-point phonons, permittivity and Born charges with their ground state (14 atoms, 4×4×4 k-mesh, further k-points of its own for the field's response): 13 s on 16 vCPUs (AMD EPYC).", "pydefect, finite-size charge corrections, 32 runs: 2 to 8 s each on 4 vCPUs, summing to 2.3 min.", "Its runs, timed or not, include those on the perfect crystal, and the semilocal search for the defect's structures."]}}